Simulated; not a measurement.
{"fragment": "SiHI2", "formula": "SiHI2", "covered_by": "N(CH3)2*, 5 in the cell, or 4.0 a nm²", "face": "tetragonal MoSi₂(112)", "about": "Part of a network of reactions for the thermal atomic layer deposition of MoSi2 on itself. The slab was cut from the crystal at rev-vdW-DF2's lattice (a = 3.215, c = 7.867 Å), and is 8.3 Å thick, with its lowest 57% of atoms held and Si outermost. In rev-vdW-DF2 it had the lowest surface energy of 19 endings of 9 low-index faces that aren't polar, each in its smallest cell, at chemical potentials midway between those of the film's equilibria with its two neighbouring solids. In rev-vdW-DF2's tests of this slab with Cl, CO and an adatom, a finer k-mesh than the energies' moved an energy of adsorption by up to 0.02 eV (1.8%), a wider cell (where the site was the same) by 0.03 eV (2.3%), and more held layers by 0.09 eV (7.4%), where the percentages are of those energies' mean size. Its outer atoms shift off their symmetric places, in patterns that lie within 0.02 eV a cell of one another. The film is taken to be this form of the crystal, though it may grow in another, or be amorphous.", "method": "Plane-wave PAW DFT in our DFT code. rev-vdW-DF2 made the structures and vibrations, from starts that learned potentials proposed, and r²SCAN+rVV10, optB88-vdW and RPBE are single points on those structures. optB88-vdW is close kin to rev-vdW-DF2, so their agreement shows little. RPBE has no dispersion, so it binds large fragments too weakly, to the slab and to each other. A star marks what is adsorbed. Energies are electronic, with no zero-point energy unless they say so. PET-MAD ran with D3 dispersion. The slab is Mo24Si60, with its lowest 48 atoms held, in a cell of 1.24 nm² by 25 Å, with a dipole correction. Its k-mesh is 2×2 shifted for structures and 3×3 for energies, which are extrapolated from a Gaussian smearing of 0.2 eV. Each energy had a search for lower electronic states. rev-vdW-DF2's also tested for a magnet, and the other methods have spin only where it found one. In a bond or a structure the slab's atoms are marked (s) and the layer's (l), and z is from the slab's highest atom under the layer alone. Atoms count as bonded within 1.22 times the sum of their covalent radii plus 0.1 Å, and hollows of different stacking aren't told apart. Wavenumbers are with the slab held still, so by the reduced mass the stretch of a bond to one of its atoms is too low, by up to about half where that atom is much the lighter. The layer is held still too, so the stretch of a heavy atom's bond to one of its light atoms can be several times too low. The layer's copies are spectators, and whatever the equation names is added to them. Every structure has that same count, which stay whole on the slab but are arranged anew, and its energy is taken against the layer alone, as its own search arranged it, which needn't be the lowest way. What is added can squeeze the spectators into the rest of a small cell, which can cost more than on a wide face at this coverage. Only a metal atom that is added, bare or in a complex, may bond to spectators, and not if one of its ligands is their like. Any other bond to one counts as another species, and so as another step. Whether such a layer would form, or last at a process's temperature, isn't tested here.", "the_layer_alone_in_rev-vdW-DF2": {"copies_by_their_bonds": {"N to 1 Si": 5}}, "known_errors": ["Against 9 binding energies of H, O and small molecules on Ru, Rh and Ir, derived from measurements, the mean absolute error was 0.33 eV (29% of the mean size) in rev-vdW-DF2, 0.49 (43%) in r²SCAN+rVV10, 0.33 (29%) in optB88-vdW and 0.29 (25%) in RPBE. In rev-vdW-DF2, all of them were too strong. RPBE's error is mostly that of NH₃ and two alkanes, which it binds too weakly or not at all. In rev-vdW-DF2, 7 differences between them of over 0.2 eV (0.61 on average) were 25% off, and 100% had the right sign. So rev-vdW-DF2 missed our pass mark (0.2 eV and 25%, with differences under 50% off and 85% right in sign). Trends between faces are barely tested. No measured case had a halogen, a precursor or a large ligand, or was on Mo or a compound.", "That check is of clean faces. Among spectators only two values were checked, water's binding among O on Ru and CO's barrier to burning among O on Rh (with 0.44 of a layer, against the measured 0.5), and the mean absolute error was 0.18 eV (20% of the mean size) in rev-vdW-DF2, 0.33 (37%) in r²SCAN+rVV10, 0.18 (21%) in optB88-vdW and 0.27 (30%) in RPBE. These are too few for a pass.", "A lower arrangement may exist. A fragment that is no step's reactant has seldom had such a start.", "Of 161 random states and tops on covered faces, a search twice as long from another seed found one lower by over 0.1 eV for 29 (18%), by 1.12 eV at most, and only a higher one for 25. It found one for 1 of the 2 that had none.", "In 14 random cases with no spin in the narrower cells, VASP's r²SCAN+rVV10 gave the saddles' heights over their two ends within 0.008 eV of this program's on average (1.0% of their mean size), and 0.04 eV at worst."], "search": "The learned potential PET-MAD relaxed 68 starts, and then 32 changes to the lowest. Some were set aside, as it broke up (4 starts); it bonded to a spectator (1 start). Another learned potential relaxed the lowest again. DFT relaxed 5 of the proposed structures.", "reaction": "2 HI(g) + SiH4(g) → SiHI2* + 2.5 H2(g)", "its_energy_eV": {"covered": {"rev-vdW-DF2": -1.46, "r²SCAN+rVV10": -1.61, "optB88-vdW": -1.63, "RPBE": 0.41, "range": "2.04 eV, 160% of their mean size (0.17 eV without RPBE)", "signs": "differ, but only by RPBE's"}, "clean": {"rev-vdW-DF2": -2.67, "r²SCAN+rVV10": -2.79, "optB88-vdW": -2.77, "RPBE": -1.76}}, "rise_from_the_clean_face_eV": {"rev-vdW-DF2": 1.21, "r²SCAN+rVV10": 1.18, "optB88-vdW": 1.14, "RPBE": 2.18, "range": "1.04 eV, 73% of their mean size (0.07 eV without RPBE)", "signs": "agree"}, "in_rev-vdW-DF2": {"bonded": "Si to 1 Si", "bonded_on_the_clean_face": "Si to 1 Si", "bonds_to_the_slab_Å": {"Si2–Si(s)": [2.42]}, "own_bonds_Å": {"I1–Si2": 2.56, "Si2–H3": 1.49, "Si2–I4": 2.48}, "bader_charge_e": -0.27, "bader_charges_e": {"I1": -0.45, "Si2": 1.29, "H3": -0.62, "I4": -0.48}, "work_function_eV": {"the_layer_alone": 3.76, "with_it": 4.35}, "wavenumbers_cm-1": "33 38 43 56 64 99 220 324 336 656 674 2151", "to_the_nearest_spectators_Å": ["H3–H(l) 2.13", "Si2–H(l) 2.47", "I1–H(l) 3.08"], "structure_Å": "I1 0.00 0.00 4.50; Si2 0.10 1.32 2.31; H3 1.41 2.02 2.47; I4 -1.61 3.08 2.74; Si(s) -0.15 0.88 -0.05; H(l) 3.40 2.39 3.14; H(l) 1.54 -0.66 2.04; H(l) -2.36 -1.62 3.36"}, "doubts": ["Some of these results are doubtful; see the notes after them."], "notes_on_the_results": {"doubts": ["SiHI2*, with the layer, moves an atom of the slab by about 0.77 Å, so it doesn't simply lie on the face as that was cut.", "In rev-vdW-DF2 1 of 5 starts of SiHI2* on the clean face didn't stay as they were. The lowest of those became SiHI* + I*, 0.23 eV below the given state, which may be short-lived."]}, "run_times": ["a search for a fragment's layers with the learned potential PET-MAD (165 atoms): 3,953 s on 16 vCPUs (AMD EPYC).", "anneals by molecular dynamics, and relaxations with a learned potential, and not DFT (129 atoms): 100 s on one shared H100.", "relaxations with a learned potential, and not DFT, 2 runs (129 to 133 atoms): 2 s each on one shared H100.", "rev-vdW-DF2 relaxation of a slab in our DFT code, 10 runs (129 to 133 atoms): 126 to 469 s each on 16 vCPUs (AMD EPYC, Intel Xeon).", "rev-vdW-DF2 single point on a slab in our DFT code, with a search for lower electronic states, 3 runs (129 to 133 atoms): 66 to 792 s each on 16 vCPUs (AMD EPYC, Intel Xeon).", "a search for a fragment's poses with the learned potential PET-MAD (88 atoms): 358 s on 16 vCPUs (AMD EPYC).", "a search for a fragment's poses among spectators with the learned potential PET-MAD (133 atoms): 834 s on 16 vCPUs (AMD EPYC).", "r²SCAN+rVV10 single point on a slab in our DFT code, with a search for lower electronic states, 2 runs (129 to 133 atoms): 144 to 216 s each on 16 vCPUs (AMD EPYC).", "optB88-vdW single point on a slab in our DFT code, with a search for lower electronic states, 2 runs (129 to 133 atoms): 50 to 65 s each on 16 vCPUs (AMD EPYC).", "RPBE single point on a slab in our DFT code, with a search for lower electronic states, 2 runs (129 to 133 atoms): 52 to 55 s each on 16 vCPUs (AMD EPYC, Intel Xeon).", "rev-vdW-DF2 force constants of an adsorbate by finite differences in our DFT code (133 atoms): 690 s on 16 vCPUs (Intel Xeon)."]}